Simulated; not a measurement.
{"formula": "Pt3Bi2S2", "space_group": "C2/m", "property": "plasma frequency and Fermi velocity", "method": {"name": "r²SCAN", "program": "The DFT code and BoltzTraP2 26.3.1", "known_error": "In our tests on 28 metals, its plasma frequencies missed the measured ones by 13% in the median and were mostly too high, most of all in the magnets Fe and FeSn, at 1.7 and 2.6 times the measured."}, "notes": ["BoltzTraP2 interpolated the bands from 553 irreducible k-points. The sums over the Fermi surface are at 300 K, without spin–orbit coupling. The plasma frequency is Drude's, unscreened. All electrons are taken to have one mean free path λ, which isn't calculated. Correlations that make electrons heavier are left out."], "values": {"plasma_frequency_eV": 3.19, "rms_fermi_velocity_1e5_m_per_s": 6.2, "resistivity_times_mean_free_path_1e-16_ohm_m2": 30.9, "lowest_plasma_frequency_eV": 2.48, "highest_plasma_frequency_eV": 3.76, "resistivity_times_mean_free_path_along_best_axis_1e-16_ohm_m2": 22.6, "resistivity_times_mean_free_path_along_worst_axis_1e-16_ohm_m2": 48.1}, "structure": {"cell": {"a": 11.655, "b": 8.945, "c": 8.414, "beta": 134.89}, "sites": [["Pt", "4e", 0.25, 0.25, 0], ["Pt", "4g", 0, 0.2359, 0], ["Pt", "4i", 0.2057, 0, 0.6615], ["Bi", "4i", 0.0242, 0, 0.7926], ["Bi", "4i", 0.4943, 0, 0.2102], ["S", "8j", 0.218, 0.2596, 0.692]], "relaxed_in": "r²SCAN", "starting_structure": "a guess, made by putting other elements into another crystal's structure, and relaxing or resizing it with learned potentials"}, "ground_state": {"method": "r²SCAN", "program": "dft", "energy_above_hull_meV_per_atom": 68, "magnetic_order": "none"}, "notes_on_the_results": {"notes": ["The plasma frequency is 3.76 eV at 12° from a, 3.21 along b and 2.48 at 12° from the normal to the ab plane, with a root mean square of 3.19. On their own k-mesh, these sums have 0.23 states per eV and atom at the Fermi level.", "The resistivity times λ is 22.6 × 10⁻¹⁶ Ω m² at 11° from a, 31.4 along b and 48.1 at 11° from the normal to the ab plane, with a harmonic mean of 30.9.", "The remaining notes are on the crystal's structure and ground state.", "Another structure of this formula, a measured one (COD 7128637) in space group I2_13, lies 18 meV per atom below the crystal.", "Spin–orbit coupling takes the ground state's density of states at the Fermi level from 0.23 to 0.30 per eV per atom."]}, "run_times": {"this_property": ["r²SCAN single point with band energies, 5 runs (14 atoms, 180 k-points): from 20 s (bands at 78 k-points) to 47 s (bands at 553 k-points) on 16 vCPUs (Intel Xeon), summing to 2.9 min.", "BoltzTraP2, band interpolation and Boltzmann transport, 3 runs (14 atoms, 6 bands): from 3 s (78 irreducible k-points) to 6 s (553 irreducible k-points) on 4 vCPUs (AMD EPYC), summing to 15 s.", "Together these used 47 vCPU-minutes."]}}